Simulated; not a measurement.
{"material": "amorphous C₈₅B₁₀Si₅ at 3.046 g/cm³", "nominal_atomic_percent": {"B": 10.0, "C": 85.0, "Si": 5.0}, "how_its_cells_were_made": "Learned potentials (NEPs) cooled 6 melts of about 100 atoms (starting temperature 4800 to 5500 K) at 11 to 190 K/ps, at the stated density. Of several coolings of each, the amorphous one of lowest energy was annealed by the learned potential PET-MAD. The amorphous ones were 6 from NEP89. VASP, in r²SCAN+rVV10 without spin, then relaxed each glass's atoms at 0 K. Springs hindered gas molecules from forming while it was hot. The density is an input. So fast a quench leaves far more dangling bonds than a real film has, and the composition may really crystallise or unmix.", "cell": "Number 5 of 6. One cell's values scatter about the glass's.", "atoms_in_the_cell": {"B": 10, "C": 85, "Si": 5}, "structure": {"method": "A learned potential's quench, last relaxed in r²SCAN+rVV10 by our DFT code.", "cubic_cell_side_angstrom": 8.845, "positions_angstrom": {"B": [[1.01, 5.35, 4.98], [5.53, 8.35, 0.99], [6.51, 8.04, 7.31], [3.32, 5.32, 4.89], [1.01, 2.14, 6.32], [7.57, 7.1, 0.25], [3.64, 1.08, 5.85], [5.57, 5.19, 3.59], [6.0, 2.22, 4.97], [2.73, 6.11, 0.51]], "C": [[1.32, 8.66, 1.19], [1.06, 7.4, 7.93], [5.21, 4.38, 0.12], [0.28, 5.48, 1.75], [6.13, 1.24, 6.4], [4.2, 2.85, 1.89], [8.42, 4.08, 8.6], [0.68, 6.73, 2.41], [6.3, 0.78, 0.69], [4.54, 6.82, 6.33], [0.95, 4.3, 2.44], [5.8, 1.2, 3.73], [5.71, 1.99, 8.75], [7.24, 7.98, 3.03], [0.61, 0.11, 3.37], [2.31, 7.55, 5.72], [0.4, 8.56, 7.26], [3.15, 8.57, 0.03], [3.28, 1.22, 0.22], [3.61, 3.58, 3.03], [6.85, 4.41, 2.95], [0.32, 1.49, 3.93], [3.58, 2.69, 6.06], [8.81, 6.44, 8.39], [7.72, 4.57, 7.41], [8.58, 1.92, 5.36], [2.03, 4.89, 8.48], [4.82, 3.35, 5.3], [8.36, 2.36, 2.98], [6.72, 2.22, 7.42], [2.46, 4.35, 2.42], [4.47, 5.81, 2.18], [0.5, 0.73, 0.64], [1.89, 0.1, 2.59], [4.41, 1.71, 8.09], [6.79, 0.1, 3.91], [0.17, 3.09, 1.83], [3.84, 3.1, 7.55], [4.76, 4.37, 7.55], [7.36, 6.94, 6.43], [2.97, 5.62, 2.14], [4.18, 6.39, 8.79], [7.78, 3.86, 1.11], [3.46, 1.72, 1.64], [1.76, 6.74, 6.83], [2.45, 5.47, 7.11], [7.18, 8.57, 8.66], [2.06, 6.68, 2.67], [4.31, 4.31, 4.14], [7.62, 5.18, 1.82], [8.7, 7.79, 3.02], [2.62, 3.46, 8.4], [0.9, 6.86, 5.57], [0.55, 5.2, 0.17], [2.2, 2.34, 0.18], [6.18, 7.37, 2.15], [5.2, 5.65, 0.81], [2.73, 7.78, 3.0], [2.0, 7.69, 0.26], [2.41, 0.14, 6.03], [2.22, 3.16, 5.76], [8.59, 7.78, 6.0], [5.01, 6.83, 2.96], [4.44, 7.86, 8.73], [1.38, 0.69, 6.72], [4.0, 5.77, 7.39], [0.81, 2.2, 0.71], [0.04, 2.73, 8.4], [4.77, 0.71, 6.88], [4.96, 8.08, 7.26], [8.45, 0.47, 8.29], [0.53, 4.23, 3.92], [6.68, 6.25, 1.19], [7.92, 3.63, 3.86], [8.05, 1.83, 7.88], [6.54, 3.35, 1.79], [5.37, 3.18, 0.92], [6.95, 3.58, 6.6], [7.9, 5.9, 7.31], [5.64, 4.24, 6.28], [3.99, 7.65, 3.8], [3.54, 6.89, 5.13], [2.19, 4.68, 5.78], [2.73, 1.29, 2.79], [7.46, 2.97, 5.16]], "Si": [[6.83, 1.59, 2.29], [4.13, 0.65, 4.02], [1.78, 2.66, 4.04], [7.61, 0.39, 5.47], [6.0, 5.99, 5.49]]}}, "density": {"method": "It's an input.", "g_per_cm3": 3.05}, "pressure": {"method": "The static pressure at that density, in r²SCAN+rVV10 by our DFT code.", "known_error": "It was within 1.5 GPa of VASP's in 19 films. It depends on the quench, and isn't a prediction of a deposited film's stress.", "gpa": 8.3}, "thermal_conductivity": {"method": "Calculated by the harmonic theory of Allen and Feldman, in r²SCAN+rVV10 without spin, by our plane-wave PAW DFT code. That relaxed the cell's atoms again at its volume, to 0.003 eV/Å, and found its force constants by perturbation theory, at 500 eV and the k-point (¼, ¼, ¼). They were interpolated to 4×4×4 wavevectors. The long-ranged forces of the Born charges are left out in this cell, where the filled and empty levels at that k-point, which may be a defect's, lie within 0.5 eV, and the levels there are smeared by 0.05 eV. A mode's diffusivity sums its couplings to the others by the heat flux, and we gave that sum's delta function a Gaussian's standard deviation of 2.8 meV, which is four spacings of the lower half of the modes. The modes have Bose–Einstein statistics, and the structure is frozen at every temperature. Anharmonicity, the long free paths of sound waves, any electrons' heat and a film's interfaces are left out.", "known_error": "It failed its check, and can read far too low. For 17 films of silicon nitride, silicon and carbon at room temperature, it gave a median 0.7 of the measured value, and 0.4 to 1.0 for eight in ten. It told them apart no better than one constant does. Hydrogenated silicon came out at a third of the measured value, and a bulk diamond-like carbon at under a tenth. Three carbon films read 0.8 to 1.5 at room temperature, and 0.4 to 0.9 at 100 K.", "cautions": ["Some of these results are doubtful; see the notes after them."], "at_300_k_w_per_m_k": 1.92, "along_x_y_and_z_at_300_k_w_per_m_k": [2.04, 2.24, 1.48], "by_temperature_w_per_m_k": {"100 K": 0.439, "150 K": 0.842, "200 K": 1.25, "250 K": 1.61, "300 K": 1.92, "400 K": 2.38, "500 K": 2.67, "600 K": 2.86}, "notes_on_the_results": {"cautions": ["In this cell, halving or doubling the Gaussian changes the value at 300 K by 13%.", "In this cell, halving or doubling the Gaussian changes the value at 100 K by 39%."]}}, "run_times": ["r²SCAN+rVV10 relaxation, perturbation theory and Allen–Feldman sums in our DFT code (100 atoms): 284 s on 16 vCPUs (AMD EPYC)."]}